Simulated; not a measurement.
{"step": "Ru(dmbd)(CO)3* → Ru(dmbd)(CO)2* + CO*", "covered_by": "C2H5*, 7 in the cell, or 4.3 a nm²", "abbreviations": {"dmbd": "2,3-dimethylbutadiene, C6H10"}, "face": "RuAl(100)", "about": "Part of a network of reactions for the thermal atomic layer deposition of RuAl on itself. The slab was cut from the crystal at rev-vdW-DF2's lattice (a = 2.993 Å), and is 8.8 Å thick, with its lowest 57% of atoms held and Al outermost. In rev-vdW-DF2 it had the lowest surface energy of 8 endings of 5 low-index faces that aren't polar, each in its smallest cell, at chemical potentials midway between those of the film's equilibria with its two neighbouring solids. In rev-vdW-DF2's tests of this slab with Cl, CO and an adatom, a finer k-mesh than the energies' moved an energy of adsorption by up to 0.02 eV (0.9%), a wider cell (where the site was the same) by 0.02 eV (0.9%), and more held layers by 0.02 eV (1.2%), where the percentages are of those energies' mean size.", "method": "Plane-wave PAW DFT in our DFT code. rev-vdW-DF2 made the structures and vibrations, from starts that learned potentials proposed, and r²SCAN+rVV10, optB88-vdW and RPBE are single points on those structures. optB88-vdW is close kin to rev-vdW-DF2, so their agreement shows little. RPBE has no dispersion, so it binds large fragments too weakly, to the slab and to each other. A star marks what is adsorbed. Energies are electronic, with no zero-point energy unless they say so. PET-MAD ran with D3 dispersion. The slab is Al72Ru54, with its lowest 72 atoms held, in a cell of 1.61 nm² by 30 Å, with a dipole correction. Its k-mesh is 2×2 shifted for structures and 3×3 for energies, which are extrapolated from a Gaussian smearing of 0.2 eV. Each energy had a search for lower electronic states. rev-vdW-DF2's also tested for a magnet, and the other methods have spin only where it found one. In a bond or a structure the slab's atoms are marked (s) and the layer's (l), and z is from the slab's highest atom under the layer alone. Atoms count as bonded within 1.22 times the sum of their covalent radii plus 0.1 Å, and hollows of different stacking aren't told apart. Wavenumbers are with the slab held still, so by the reduced mass the stretch of a bond to one of its atoms is too low, by up to about half where that atom is much the lighter. The layer is held still too, so the stretch of a heavy atom's bond to one of its light atoms can be several times too low. The layer's copies are spectators, and whatever the equation names is added to them. Every structure has that same count, which stay whole on the slab but are arranged anew, and its energy is taken against the layer alone, as its own search arranged it, which needn't be the lowest way. What is added can squeeze the spectators into the rest of a small cell, which can cost more than on a wide face at this coverage. Only a metal atom that is added, bare or in a complex, may bond to spectators, and not if one of its ligands is their like. Any other bond to one counts as another species, and so as another step. Whether such a layer would form, or last at a process's temperature, isn't tested here. Each reactant and product is at its lowest found, in a cell of its own with the whole layer. But Ru(dmbd)(CO)3* was sought by landing the free molecule, so a lower form may lie behind a barrier. A path may pass through such a form, and the values still count from the given one.", "the_layer_alone_in_rev-vdW-DF2": {"copies_by_their_bonds": {"C to 1 Al": 7}}, "search": "The learned potential PET-MAD began 18 scans and 40 guesses with the bonds half made, tried tops in 128 further arrangements of the spectators, and refined the lowest. DFT tried 3 of its lowest paths, and a lower one may exist. Moves between sites, of the spectators too, are taken to be faster than the step.", "known_errors": ["Against 15 barriers of small molecules on Ru, Rh, Ir and NiAl, derived from measurements (three are those of functionals that match molecular beams, one of them RPBE), the mean absolute error was 0.41 eV (46% of the mean size) in rev-vdW-DF2, 0.50 (55%) in r²SCAN+rVV10, 0.35 (39%) in optB88-vdW and 0.16 (18%) in RPBE. On average rev-vdW-DF2 put the 7 from the gas 0.56 eV (77%) too low, the 5 splittings on the surface 0.29 eV (31%) too low and the 3 recombinations 0.28 eV (22%) too high. In rev-vdW-DF2, 29 differences between them of over 0.2 eV (0.87 on average) were 58% off, and 86% had the right sign. So rev-vdW-DF2 missed our pass mark (0.2 eV and 25%, with differences under 50% off and 85% right in sign). RPBE met it. Trends between faces are barely tested. No measured case had a halogen, a precursor or a large ligand, or was on Mo or a silicide.", "In all 26 whole reactions that were checked against tabulated enthalpies (of metal halides, carbonyls and RuO₄), all four methods put the way from the gaseous precursor to the film too far uphill, by a mean 1.6 to 1.9 eV a molecule (47% to 57% of the mean size). Their spread doesn't show this error, and how it's shared among the steps is unknown.", "That check is of clean faces. Among spectators only two values were checked, water's binding among O on Ru and CO's barrier to burning among O on Rh (with 0.44 of a layer, against the measured 0.5), and the mean absolute error was 0.18 eV (20% of the mean size) in rev-vdW-DF2, 0.33 (37%) in r²SCAN+rVV10, 0.18 (21%) in optB88-vdW and 0.27 (30%) in RPBE. These are too few for a pass.", "A lower arrangement may exist. A fragment that is no step's reactant has seldom had such a start.", "Of 161 random states and tops on covered faces, a search twice as long from another seed found one lower by over 0.1 eV for 29 (18%), by 1.12 eV at most, and only a higher one for 25. It found one for 1 of the 2 that had none.", "In 14 random cases with no spin in the narrower cells, VASP's r²SCAN+rVV10 gave the saddles' heights over their two ends within 0.008 eV of this program's on average (1.0% of their mean size), and 0.04 eV at worst."], "outcome": "The top is a saddle that was converged on DFT's forces, with a negative curvature along its mode. DFT relaxations from its two sides gave the structures before and after it. Those could stop at 0.05 eV/Å, so either may be a shelf and no true minimum.", "top_above_the_reactants_eV": {"covered": {"rev-vdW-DF2": 1.1, "r²SCAN+rVV10": 1.1, "optB88-vdW": 1.12, "RPBE": 3.13, "range": "2.03 eV, 126% of their mean size (0.02 eV without RPBE)"}, "clean": {"rev-vdW-DF2": 0.83, "r²SCAN+rVV10": 0.89, "optB88-vdW": 0.89, "RPBE": 0.96}}, "top_above_the_free_molecule_eV": {"covered": {"rev-vdW-DF2": 0.54, "r²SCAN+rVV10": 0.45, "optB88-vdW": 0.32, "RPBE": 3.54, "range": "3.22 eV, 266% of their mean size (0.22 eV without RPBE)", "signs": "agree"}, "clean": {"rev-vdW-DF2": -0.57, "r²SCAN+rVV10": -0.5, "optB88-vdW": -0.7, "RPBE": 1.1}}, "rise_of_the_top_from_the_clean_face_eV": {"rev-vdW-DF2": 1.1, "r²SCAN+rVV10": 0.95, "optB88-vdW": 1.01, "RPBE": 2.43, "range": "1.48 eV, 108% of their mean size (0.15 eV without RPBE)", "signs": "agree"}, "rates": {"about": "By transition-state theory, at kT/h over the highest in free energy of the top and the two sides, with no tunnelling, diffusion or count of equivalent paths. Where two fragments meet, a constant is per site, and is to be multiplied by both coverages. The adsorbate's atoms vibrate harmonically on a rigid slab, with imaginary modes and those under 50 cm⁻¹ raised to that, which understates the entropy of what is loosely bound. They leave out the layer's own vibrations and the entropy of its arrangements. The products apart have no energy here, so no rise to them is counted.", "°C": [200, 300, 400], "forward": {"rev-vdW-DF2_zero_point_change_to_the_top_eV": -0.05, "rev-vdW-DF2_prefactor_over_the_top_at_300_°C_per_s": "7.4e+09", "log10_rate_constant_per_s": {"rev-vdW-DF2": [-1.3, 0.6, 1.9], "r²SCAN+rVV10": [-1.3, 0.6, 1.9], "optB88-vdW": [-1.5, 0.4, 1.8], "RPBE": [-23.0, -17.3, -13.3], "range": [21.7, 17.9, 15.2], "range_without_RPBE": [0.2, 0.2, 0.1]}}, "from_the_gas": {"about": "Of an ideal gas that is trapped at every collision, and then either leaves or takes this step, on 15 sites a nm². It assumes a free way to where the path begins, which may be a ready hole in the layer, so the real chance may be orders of magnitude lower.", "collisions_per_site_and_s_at_10_Pa": [4900.0, 4500.0, 4100.0], "log10_chance_per_collision_if_the_way_in_is_free": {"rev-vdW-DF2": [-14.0, -12.9, -12.2], "r²SCAN+rVV10": [-13.1, -12.2, -11.5], "optB88-vdW": [-11.7, -11.0, -10.5], "RPBE": [-46.0, -39.3, -34.6], "range": [34.3, 28.3, 24.1], "range_without_RPBE": [2.3, 1.9, 1.7]}}}, "in_rev-vdW-DF2": {"apart": {"Ru(dmbd)(CO)3*": "no bond to the slab"}, "along_the_path": {"before": {"eV_against_the_top_on_the_structures_mesh": -0.16, "parting_Ru1–C18_Å": 2.26, "bonded": "Ru to 1 Al; C to 2 Al and 1 Ru; O to 1 Al (×2)"}, "top": {"eV_against_the_top_on_the_structures_mesh": 0.0, "parting_Ru1–C18_Å": 3.03, "bonded": "Ru to 1 Al; C to 3 Al and 1 Ru; O to 1 Al (×2)"}, "after": {"eV_against_the_top_on_the_structures_mesh": -0.02, "parting_Ru1–C18_Å": 3.36, "bonded": "Ru to 1 Al; C to 2 Al and 1 Ru; O to 1 Al (×2)"}}, "at_the_top": {"bonds_to_the_slab_Å": {"Ru1–Al(s)": [2.67], "C18–Al(s)": [2.0, 2.24, 2.48], "C18–Ru(s)": [2.06], "O19–Al(s)": [1.85], "O21–Al(s)": [1.96]}, "own_bonds_Å": {"Ru1–C2": 2.25, "Ru1–C5": 2.24, "C2–C5": 1.43, "C5–C6": 1.5, "Ru1–C10": 2.19, "C5–C10": 1.43, "Ru1–C11": 2.18, "C10–C11": 1.45, "C10–C14": 1.5, "C18–O19": 1.32, "Ru1–C20": 1.82, "C20–O21": 1.21, "Ru1–C22": 1.93, "C22–O23": 1.16}, "bader_charge_e": -2.43, "bader_charges_e": {"Ru1": 0.38, "C2": -0.18, "C5": -0.07, "C6": 0.04, "C10": -0.07, "C11": -0.21, "C14": 0.04, "C18": -0.29, "O19": -1.28, "C20": 0.67, "O21": -1.32, "C22": 0.91, "O23": -1.12}, "work_function_eV": {"the_layer_alone": 4.21, "with_it": 4.21}, "wavenumbers_cm-1": "41 59 64 81 82 98 106 115 156 159 176 199 210 222 257 278 321 329 339 396 400 422 439 446 456 463 480 487 509 544 569 584 597 703 724 769 859 882 906 980 986 1003 1015 1016 1121 1177 1247 1313 1361 1368 1400 1421 1426 1438 1448 1451 1462 1665 1966 2931 2937 2995 2999 3005 3016 3032 3041 3115 3146", "to_the_nearest_spectators_Å": ["H13–H(l) 1.86", "H3–H(l) 1.96", "H4–H(l) 2.07"], "structure_Å": "Ru1 0.00 0.00 2.75; C2 1.55 -1.52 3.35; H3 1.54 -2.31 2.59; H4 2.54 -1.21 3.66; C5 0.53 -1.46 4.36; C6 0.90 -1.10 5.78; H7 0.96 -2.02 6.38; H8 1.88 -0.62 5.81; H9 0.16 -0.44 6.25; C10 -0.82 -1.65 3.94; C11 -0.98 -1.93 2.53; H12 -0.33 -2.67 2.06; H13 -2.02 -1.99 2.19; C14 -1.98 -1.55 4.88; H15 -2.90 -1.29 4.35; H16 -2.15 -2.52 5.37; H17 -1.82 -0.80 5.67; C18 0.53 2.07 0.60; O19 0.20 3.12 1.33; C20 -1.39 1.08 2.28; O21 -2.21 1.80 1.77; C22 1.07 1.43 3.49; O23 1.70 2.21 4.05; Al(s) 0.08 -0.32 0.10; Ru(s) 0.04 1.81 -1.38; Al(s) -0.04 4.07 -0.24; Al(s) 2.32 1.73 -0.22; Al(s) -2.18 1.85 -0.19; H(l) -3.24 -0.60 2.32; H(l) 0.93 -4.16 2.43; H(l) 4.27 -2.01 2.85"}}, "notes": ["Ru(dmbd)(CO)3* is bound differently on the clean face (Ru to 1 Al; C to 1 Al; O to 1 Al (×2)), so the two faces' values are of unlike states.", "In RPBE the reactant lies above the free molecule at this structure, so barriers and rates from that state mean little there."], "doubts": ["Some of these results are doubtful; see the notes after them."], "notes_on_the_results": {"doubts": ["On a rigid slab the saddle has no imaginary mode, so its lowest one is left out of the rates."]}, "run_times": ["a search for a fragment's layers with the learned potential PET-MAD (252 atoms): 12,454 s on 16 vCPUs (Intel Xeon).", "anneals by molecular dynamics, and relaxations with a learned potential, and not DFT (175 atoms): 81 s on one shared H100.", "relaxations with a learned potential, and not DFT (175 atoms): 2 s on one shared H100.", "rev-vdW-DF2 relaxation of a slab in our DFT code, 4 runs (175 atoms): 168 to 831 s each on 16 vCPUs (AMD EPYC, Intel Xeon).", "rev-vdW-DF2 single point on a slab in our DFT code, with a search for lower electronic states, 4 runs (175 to 198 atoms): 78 to 1,079 s each on 16 vCPUs (AMD EPYC, Intel Xeon).", "a search for a fragment's poses with the learned potential PET-MAD (149 atoms): 1,416 s on 16 vCPUs (AMD EPYC).", "a search for a step's saddles with the learned potential PET-MAD, 2 runs (149 to 198 atoms): 5,298 to 7,376 s each on 16 vCPUs (AMD EPYC, Intel Xeon).", "a search for a fragment's poses among spectators with the learned potential PET-MAD (198 atoms): 1,822 s on 16 vCPUs (Intel Xeon).", "rev-vdW-DF2 search for a saddle and its ends in our DFT code, with the learned potential PET-MAD choosing the steps (198 atoms): 3,340 s on 16 vCPUs (Intel Xeon).", "r²SCAN+rVV10 single point on a slab in our DFT code, with a search for lower electronic states, 2 runs (175 to 198 atoms): 404 to 666 s each on 16 vCPUs (Intel Xeon).", "optB88-vdW single point on a slab in our DFT code, with a search for lower electronic states, 2 runs (175 to 198 atoms): 100 to 159 s each on 16 vCPUs (AMD EPYC).", "RPBE single point on a slab in our DFT code, with a search for lower electronic states, 2 runs (175 to 198 atoms): 93 to 129 s each on 16 vCPUs (AMD EPYC).", "rev-vdW-DF2 force constants of an adsorbate by finite differences in our DFT code, 4 runs (198 atoms): 877 to 2,184 s each on 16 vCPUs (AMD EPYC)."]}